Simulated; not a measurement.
{"formula": "Mg2CdZnO4", "space_group": "I-42m", "property": "point defect", "of": {"defect": "Zn vacancy"}, "method": {"name": "r²SCAN supercell at one k-point, searched from several starting structures in PBEsol, corrected for its size, and set against HSE06's band edges", "program": "VASP 6.6.1, with our DFT code for the band edges and the permittivity, and pydefect 0.10.1 for the correction", "known_error": "This sort of defect wasn't checked systematically, but donors' levels deeper than 0.1 eV were 0.4 eV from measured ones on average, and anion vacancies' 0.6 eV, and localised holes were up to 0.8 eV too deep; formation energies were 0.5 eV off for Schottky and Frenkel pairs, nearly all in halides, and a like calculation of neutral oxygen vacancies was 0.8 eV off."}, "notes": ["Charges from +4 to −2 were calculated, in a supercell of 80 atoms whose images lie 10.4 Å apart. There, at one mean-value k-point, away from Γ, VASP relaxed 40 defect structures with PBEsol, and then, with r²SCAN, the best at each charge that the defect held. A relaxation stops, often at its first step in the second functional, once it is predicted to gain under 4 meV more in the first or 8 meV in the second, and that gain is counted. One that runs out of steps may have up to 50 meV left. The size correction (after Kumagai and Oba) uses a static permittivity of 7.2 to 7.5 by axis.", "At a charge of 0 or above, the vacancy's holes can bond the anions around it in many ways. So further starting structures brought those anions together, or moved one towards the empty site. The most promising new structures, if any, were also relaxed in r²SCAN, and count where it finds them clearly lower. A still lower one isn't ruled out.", "The remaining notes are on the crystal's structure and ground state.", "The gap of an oxide of Zn, Cd, In or tetravalent Sn in r²SCAN is often half the real one."], "caution": "Some of these results are doubtful; see the notes after them.", "values": {"host_band_gap_eV": 2.99, "stable_charges": [0, -1, -2], "further_charges_may_be_stable": true, "transition_levels": [{"charges": "0/-1", "above_valence_band_eV": null, "below_conduction_band_eV": null}, {"charges": "-1/-2", "above_valence_band_eV": 2.26, "below_conduction_band_eV": 0.73, "kind": "hole localised at the defect"}], "formation_energy_with_fermi_level_at_valence_band_top_eV": {"+4": 5.28, "0": null, "-1": 5.88, "-2": 8.13}, "formation_energy_with_fermi_level_in_mid_gap_eV": 4.38, "growth_for_these_energies": {"favours_the_defect": "most", "chemical_potentials_from_elements_at_0_K_eV": {"Zn": -2.17}, "in_equilibrium_with": ["the phases into which the crystal would decompose, in its place", "O₂ gas at 1000 K and 1 bar", "solid ZnO from the Materials Project"]}, "opposite_growth": {"chemical_potentials_from_elements_at_0_K_eV": {"Zn": -0.76}, "in_equilibrium_with": ["the phases into which the crystal would decompose, in its place", "elemental Cd", "solid CdO from the Materials Project", "solid ZnO from the Materials Project"], "adds_to_formation_energy_eV": 1.41}, "unpaired_electrons": {"-1": 1, "-2": 0}, "capture_of_a_carrier": {"charge_before": -1, "captures": "electron", "zero_phonon_line_eV": 0.73, "relaxation_energy_eV": 0.74, "mean_phonon_energy_meV": 54, "huang_rhys_factor": 13.7, "classical_barrier_to_nonradiative_capture_eV": 0.0, "emission_peak_if_radiative_eV": null, "emission_width_at_300_K_eV": null}}, "structure": {"cell": {"a": 4.707, "c": 9.241}, "sites": [["Mg", "4d", 0, 0.5, 0.25], ["Cd", "2a", 0, 0, 0], ["Zn", "2b", 0, 0, 0.5], ["O", "8i", 0.2304, 0.2304, 0.3649]], "relaxed_in": "r²SCAN", "starting_structure": "a calculated one from the Alexandria database"}, "ground_state": {"method": "r²SCAN", "program": "our DFT code", "energy_above_hull_meV_per_atom": 99, "magnetic_order": "none"}, "notes_on_the_results": {"notes": ["Aligned by the mean electrostatic potential, HSE06's valence-band top lies 0.83 eV below r²SCAN's, and its conduction-band bottom 0.26 eV above r²SCAN's, whose gap is 1.90 eV with the supercell's settings. Unless it is said below, a deep level stays put while those edges move, so its depth changes by that edge's shift.", "The level (0/−1) isn't given: a further hole may well be held like the one before it, but this method can't show how deeply. At the level (−1/−2) the hole is localised on a single O (one with 1 Cd and 2 Mg neighbours). Its energy is taken from the orbital that it empties, in the distorted cell with that orbital filled, since r²SCAN would spread it out, and moves with the valence-band top from r²SCAN to HSE06.", "At a charge of −2, its 4 nearest O (at first 1.98 Å away) move about 0.25 Å outwards. At a charge of +4, one O atom nearby moves 1.8 Å, into the empty site, and then has 2 O at 1.44 to 1.48 Å, while one other O atom moves 1.6 Å towards the site, and 4 atoms have between them formed 3 O–O bonds of 1.44 to 1.49 Å. At a charge of −1 the defect has the localised hole. 81% of its orbital is on one O. The O's 2 bonds to Mg, of 1.89 Å, lengthen by 0.08 Å, and its bond to Cd, of 2.10 Å, lengthens by 0.10 Å.", "These energies put the crystal 99 meV per atom above its competing phases of other formulas, so it is taken as level with them, which narrows the chemical potentials' range or fixes them.", "At a charge of −1 the defect can capture an electron from the conduction-band bottom, which frees 0.73 eV. The atoms then move, by 2.2 amu^½ Å in mass-weighted distance, and give 0.74 eV to phonons, which is more than that, so it gives off no light. Of that relaxation, 0.27 eV is the correction for the cell's size, mostly for the ions' polarisation beyond it. The motion and its forces are only those within the cell. By the forces that set off that motion, the phonons' mean energy is 54 meV, and so the Huang–Rhys factor is 14. The two states' parabolas cross 0.00 eV up, which is the classical barrier to capture without light. Any error in HSE06's gap passes into these energies. Stiff modes rule the phonons' mean energy, so the Huang–Rhys factor is a lower bound. In our tests in GaN, this method's emission peaks were 0.15 to 0.9 eV too low.", "These further numbers aren't settled. States at a charge of +3, +2, +1 and 0 aren't counted, since this method can't put a further, loosely held hole on the same footing as the trapped first one. If they are counted, then by r²SCAN's own states, at +4, +3, +2, +1, 0, −1 and −2, without the trapped one, (+3/+2) lies 0.61 eV inside the valence band, (+4/+3) lies 0.56 eV inside the valence band, (+2/0) lies 0.22 eV above the valence-band top, the metastable (+2/+1) lies 0.26 eV above the valence-band top and (0/−1) lies 1.49 eV above the valence-band top.", "With the Fermi level at the valence-band top, Mg on Zn's site and a distant vacancy of Mg together cost 1.6 eV less, so there this vacancy may turn into such a pair. Whether the perfect crystal traps a hole as deeply isn't known. Whether a charge more positive than 0 is stable isn't known, since that turns on an energy that this method can't give.", "These numbers aren't settled, and are only for information. With the Fermi level at the valence-band top, the formation energy came out at 5.63 eV or less at a charge of 0. A bound isn't a run's energy, but that of the next charge with a weakly bound carrier added.", "O₂ is taken as no richer than at 1000 K and 1 bar, and all else is at 0 K. No growth is in equilibrium with so unstable a crystal. Its own atoms' chemical potentials are on average 0.10 eV higher than those that are used, and one element's may be many times that, which would shift the formation energies, but not the levels.", "The size correction reaches 3.7 eV, so the energy at a charge of +4 is less sure. Only the nearest neighbours are listed, so longer bonds may be left out. HSE06 often makes so wide a gap too narrow, by a few tenths of an eV or, in the widest, by over 2 eV, so levels may lie further from one edge or both than is given, and one just inside the true gap may be missed. The edges' error also passes into the formation energies of charged states, and of those with a shallow or localised carrier."]}, "run_times": {"this_property": ["Our DFT code, r²SCAN single point (8 atoms, 5×5×5 k-mesh): 4 s on 4 vCPUs (AMD EPYC 9R45).", "Our DFT code, HSE06 single point with band energies (8 atoms, 5×5×5 k-mesh, bands at 1 k-point): 26 s on 16 vCPUs (Intel Xeon).", "Our DFT code, r²SCAN single point with band energies (8 atoms, 6×6×6 k-mesh, bands at 4 k-points): 7 s on 4 vCPUs (Intel Xeon).", "Our DFT code, r²SCAN DFPT Γ-point phonons, permittivity and Born charges with their ground state (8 atoms, 128 k-points, further k-points of its own for the field's response): 39 s on 4 vCPUs (AMD EPYC).", "pydefect, finite-size charge corrections, 48 runs: 1 to 6 s each on 4 vCPUs, summing to 2.1 min.", "Its runs, timed or not, include those on the perfect crystal, and any on an element, but not those behind its hull of competing phases."]}}